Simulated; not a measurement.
{"material": "amorphous C₄₄B₃₅Si₂₁ at 2.629 g/cm³", "family": "covalent amorphous films", "design": {"base": "C", "second": "Si", "second_percent": 21, "third": "B", "third_percent": 35, "fourth": null, "fourth_percent": 0, "packing": 98}, "nominal_atomic_percent": {"B": 35.0, "C": 44.0, "Si": 21.0}, "method": "One cell of this glass, which learned potentials quenched from the melt and DFT then relaxed. One cell's values scatter about the glass's. Springs hindered gas molecules from forming while it was hot, and where there is Si they also hinder any O from bonding to C or H. The density is an input. So fast a quench leaves far more dangling bonds than a real film has, and the composition may really crystallise or unmix. VASP then calculated the cells in r²SCAN+rVV10 at one k-point, without spin. A cell counts as relaxed if no force is over 0.15 eV/Å. A learned potential proposes how the ions follow a strain or a field, and directions in which it slides are pinned. That can leave one cell's modulus a fifth too high. The moduli are Voigt's averages, an upper bound. Neighbours are counted within 0.4 Å of the sum of their covalent radii but not across four-membered rings, and their means are over the atoms other than hydrogen. The mean bond length averages each kind of bond's median, and leaves out bonds to hydrogen. The formation energy is from the elements' crystals and molecules, whose runs had their own cutoff and k-meshes, with no correction. The electrons' responses are plain r²SCAN's. The spectrum is of independent electrons on a finer mesh, with the empty bands raised by HSE06's shift. The index is at 633 nm, from ε∞ in a finite field, with that spectrum's dispersion. A defect's absorption can pull a cell's index below √ε∞.", "check_against_measurements": {"summary": "Against measurements on deposited films, at their measured densities, this method's mean error, and its root-mean-square error in a change, were: Young's modulus 15% high and 31% (9 cases, and 4 with no value); index 31% high and 76% (10 cases, and 7 with no value); dielectric constant κ 4% low and 23% (13 cases, and 1 with no value). Over amorphous materials of all sorts, they were 1% high and 2% for 50 bond lengths, and 1% high and 13% for 53 coordination numbers. The index did no better than predicting no change. No formation energy or thermal conductivity was compared.", "properties": {"Young's modulus": {"bar": "missed, with an error in a change of 31%, against a bar of 22% and 143% for predicting no change", "least_change_taken_as_resolved": "37%"}, "dielectric constant κ": {"bar": "missed, with an error in a change of 23%, against a bar of 15% and 40% for predicting no change", "least_change_taken_as_resolved": "27%"}, "mean bond length": {"bar": "missed, with an error in a change of 2.7% among films, against a bar of 2% and 22% for predicting no change", "least_change_taken_as_resolved": "4%"}, "mean coordination number": {"bar": "missed, with an error in a change of 13% (15% among films), against a bar of 10% and 69% for predicting no change", "least_change_taken_as_resolved": "17%"}}, "failed": {"refractive index": "an error in a change of 76%, against a bar of 3.5% and 18% for predicting no change"}}, "atoms_in_the_cell": {"B": 34, "C": 43, "Si": 21}, "density_g_per_cm3": 2.629, "youngs_modulus_gpa": 281.558, "mean_coordination": 3.694, "mean_bond_length_angstrom": 1.746, "formation_energy_ev_per_atom": 0.15, "pressure_gpa": -2.15, "static_dielectric_constant": 11.422, "refractive_index": 3.072, "bulk_modulus_gpa": 181.294, "shear_modulus_gpa": 113.425, "electronic_dielectric_constant": 7.625, "hse06_gap_between_levels_at_gamma_ev": 1.967, "failures": [], "structure_from_the_learned_potential": {"cubic_cell_side_angstrom": 9.764, "positions_angstrom": {"B": [[2.646, 1.629, 5.928], [5.04, 5.732, 6.227], [5.241, 6.822, 9.568], [6.352, 1.62, 5.019], [3.672, 7.211, 5.118], [6.833, 6.375, 1.347], [9.622, 4.526, 3.935], [8.251, 2.891, 0.312], [7.953, 8.88, 1.821], [7.269, 4.444, 2.459], [5.168, 5.69, 3.509], [9.273, 7.606, 7.819], [7.857, 6.729, 3.546], [4.241, 0.673, 4.02], [5.299, 0.735, 7.111], [2.179, 0.693, 0.794], [6.816, 0.768, 0.15], [1.382, 2.693, 0.519], [2.98, 0.2, 8.01], [3.277, 3.018, 1.892], [4.444, 3.308, 7.085], [2.979, 6.894, 0.956], [7.843, 9.572, 6.594], [0.692, 9.748, 6.851], [6.328, 9.608, 2.697], [1.033, 6.408, 0.509], [4.144, 7.964, 2.996], [1.152, 7.018, 4.676], [6.536, 2.097, 8.698], [4.81, 4.787, 1.146], [9.448, 0.476, 0.309], [7.746, 6.936, 6.334], [1.785, 7.345, 6.91], [1.943, 9.115, 4.685]], "C": [[1.016, 5.448, 4.602], [3.292, 0.677, 9.463], [8.014, 9.522, 0.324], [3.226, 3.131, 6.056], [5.166, 1.957, 3.954], [2.154, 1.946, 1.691], [5.251, 8.313, 9.118], [7.693, 7.556, 4.869], [2.682, 0.794, 4.541], [1.678, 6.36, 1.793], [3.363, 8.28, 1.697], [4.855, 7.345, 6.169], [3.867, 6.594, 3.704], [4.78, 4.78, 7.518], [4.567, 3.23, 1.021], [7.62, 7.435, 2.171], [5.18, 2.11, 7.816], [2.312, 3.371, 9.077], [7.896, 8.153, 7.358], [1.868, 5.853, 7.502], [7.447, 3.393, 8.783], [6.759, 6.368, 9.542], [2.962, 3.736, 3.238], [8.198, 5.124, 3.561], [0.983, 9.431, 0.739], [4.026, 5.917, 0.281], [0.11, 2.84, 3.877], [6.396, 0.335, 6.05], [5.1, 9.073, 3.639], [5.414, 4.953, 4.863], [5.941, 5.285, 2.152], [5.811, 0.546, 1.379], [1.881, 0.963, 7.16], [9.187, 0.388, 5.986], [2.291, 7.774, 5.525], [0.768, 8.373, 7.57], [9.701, 2.088, 0.009], [0.237, 3.332, 6.777], [7.492, 2.621, 4.985], [7.525, 2.981, 1.819], [7.923, 0.183, 3.087], [7.585, 5.387, 6.683], [0.776, 8.383, 3.843]], "Si": [[1.453, 8.269, 2.137], [2.384, 5.485, 3.256], [4.355, 8.554, 7.545], [5.751, 2.244, 2.062], [4.437, 9.364, 0.636], [8.296, 2.055, 3.205], [7.15, 8.142, 9.023], [1.048, 2.378, 8.122], [7.182, 4.452, 5.067], [1.792, 2.244, 3.448], [8.849, 9.004, 4.377], [6.491, 4.994, 8.296], [0.199, 5.897, 8.596], [1.582, 8.239, 9.219], [6.008, 8.458, 5.132], [3.188, 5.066, 8.579], [4.266, 3.488, 4.531], [1.644, 4.481, 6.172], [8.711, 4.254, 7.679], [3.92, 2.371, 9.267], [9.185, 2.231, 5.551]]}}, "structure_relaxed_by_dft": {"cubic_cell_side_angstrom": 9.764, "positions_angstrom": {"B": [[2.633, 1.638, 5.907], [5.022, 5.721, 6.236], [5.23, 6.826, 9.563], [6.337, 1.61, 5.033], [3.669, 7.185, 5.138], [6.849, 6.364, 1.346], [9.618, 4.508, 3.94], [8.229, 2.876, 0.298], [7.953, 8.865, 1.812], [7.261, 4.443, 2.464], [5.159, 5.697, 3.523], [9.245, 7.605, 7.843], [7.85, 6.716, 3.565], [4.243, 0.659, 4.004], [5.27, 0.733, 7.124], [2.196, 0.706, 0.769], [6.855, 0.811, 0.178], [1.377, 2.699, 0.506], [2.977, 0.189, 8.003], [3.31, 3.031, 1.886], [4.453, 3.311, 7.09], [2.981, 6.922, 0.937], [7.826, 9.566, 6.591], [0.678, 9.741, 6.845], [6.336, 9.58, 2.704], [1.087, 6.39, 0.49], [4.126, 7.968, 2.996], [1.153, 7.029, 4.68], [6.566, 2.155, 8.724], [4.811, 4.806, 1.15], [9.47, 0.461, 0.3], [7.737, 6.933, 6.342], [1.741, 7.34, 6.89], [1.961, 9.111, 4.681]], "C": [[1.014, 5.452, 4.6], [3.299, 0.696, 9.449], [8.034, 9.528, 0.289], [3.222, 3.138, 6.064], [5.179, 1.941, 3.954], [2.169, 1.969, 1.668], [5.26, 8.317, 9.122], [7.684, 7.542, 4.881], [2.702, 0.772, 4.54], [1.673, 6.348, 1.792], [3.385, 8.306, 1.699], [4.827, 7.318, 6.191], [3.85, 6.586, 3.713], [4.775, 4.783, 7.526], [4.577, 3.259, 1.013], [7.634, 7.408, 2.176], [5.191, 2.111, 7.815], [2.291, 3.388, 9.083], [7.875, 8.155, 7.347], [1.841, 5.856, 7.497], [7.455, 3.429, 8.788], [6.76, 6.38, 9.555], [2.976, 3.727, 3.233], [8.2, 5.123, 3.578], [1.014, 9.427, 0.715], [4.021, 5.926, 0.284], [0.113, 2.851, 3.883], [6.363, 0.324, 6.09], [5.09, 9.064, 3.64], [5.405, 4.955, 4.872], [5.926, 5.291, 2.178], [5.829, 0.543, 1.379], [1.882, 0.95, 7.138], [9.183, 0.381, 5.985], [2.301, 7.794, 5.551], [0.729, 8.368, 7.549], [9.694, 2.083, 0.018], [0.232, 3.325, 6.774], [7.484, 2.605, 4.993], [7.523, 2.99, 1.816], [7.937, 0.172, 3.079], [7.593, 5.392, 6.687], [0.789, 8.377, 3.842]], "Si": [[1.462, 8.272, 2.121], [2.375, 5.472, 3.253], [4.301, 8.498, 7.575], [5.753, 2.241, 2.066], [4.446, 9.392, 0.633], [8.293, 2.058, 3.206], [7.149, 8.143, 9.022], [1.041, 2.373, 8.109], [7.173, 4.441, 5.072], [1.796, 2.249, 3.441], [8.84, 9.002, 4.392], [6.495, 5.019, 8.282], [0.209, 5.888, 8.61], [1.706, 8.28, 9.135], [5.992, 8.445, 5.145], [3.175, 5.071, 8.571], [4.274, 3.484, 4.533], [1.655, 4.469, 6.173], [8.718, 4.259, 7.677], [3.908, 2.395, 9.281], [9.186, 2.218, 5.547]]}}, "run_times": ["melt and quenches on learned NEPs in LAMMPS, and an anneal on PET-MAD-S 1.6, 6 runs (98 to 102 atoms): 5,032 to 5,472 s each on 4 vCPUs (AMD EPYC).", "r²SCAN+rVV10 relaxation in VASP, 5 runs (98 to 102 atoms): 226 to 673 s each on 16 vCPUs (AMD EPYC, Intel Xeon).", "r²SCAN response to a field in VASP, 3 runs (98 to 102 atoms): 390 to 715 s each on 16 vCPUs (AMD EPYC, Intel Xeon).", "r²SCAN+rVV10 force constants in VASP, 3 runs (98 to 102 atoms): 299 to 571 s each on 16 vCPUs (AMD EPYC, Intel Xeon).", "r²SCAN+rVV10 elastic constants in VASP, 5 runs (98 to 102 atoms): 493 to 1,121 s each on 16 vCPUs (AMD EPYC, Intel Xeon).", "HSE06 levels in VASP, 3 runs (98 to 102 atoms): 43 to 81 s each on 16 vCPUs (AMD EPYC).", "r²SCAN optical spectrum in VASP, 3 runs (98 to 102 atoms): 149 to 278 s each on 16 vCPUs (AMD EPYC, Intel Xeon)."]}